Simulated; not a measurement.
{"formula": "TlAgFeCl5", "space_group": "C2/c", "property": "orbital make-up of the electronic states", "method": {"name": "r²SCAN+U+rVV10 (U = 2.5 eV on Fe), with Löwdin's projections of the states", "program": "our DFT code", "known_error": "In our tests on eleven compounds of Cr to Ni, VASP's U, which acts on other orbitals than our DFT code's, gave the d states 1 to 9 points more of the valence edge, in one made the lowest empty state another band's, and moved the d states' centre up by up to 0.4 eV and the anion's p down by up to 0.6 in the five where those were compared, while another choice of orbitals often changes a share by 10 to 60% of itself."}, "notes": ["Our DFT code projects the states on free atoms' orbitals, made orthogonal by Löwdin's method, and our own script averages over energy, so counts and shares are approximate.", "A shell's centre is the mean energy of the middle 80% of its filled states, over all its element's atoms, and its marks are the means around their 10% and 90% points. Its count includes its share of the bonds, so a formally empty shell has one too.", "Energies are from the valence-band top, and states are counted down to −12 eV, or −17 for Tl 6s, Tl 6p and Cl 3p. A shell may have gaps between its marks, so its centre is a mean and needn't be a level. Weight in a distant band can pull a mark far out, and the centre too.", "The U lowers the filled states of the shell that it acts on and raises the empty ones, so these figures depend on its size.", "The shares of the highest filled and the lowest empty state are means over any states that are degenerate with them. Those within 0.3 eV can differ, since a flatter band nearby can outweigh that state.", "The rest of the states lies in shells that aren't named, such as most elements' outer s, or in no orbital, as between the atoms. Most metals' empty p shells aren't projected on, so their neighbours' counts and shares take in part of that weight.", "These states are calculated without spin–orbit coupling, which would split Tl 6p.", "The remaining notes are on the crystal's structure and ground state.", "In our tests on five chlorides and bromides, the gap in r²SCAN with a U was up to 1.5 eV too narrow.", "r²SCAN+U+rVV10 can choose the wrong magnetic order, or give one to a crystal that really has none."], "structure": {"cell": {"a": 8.967, "b": 12.183, "c": 8.688, "beta": 111.7}, "sites": [["Tl", "4e", 0, 0.3358, 0.25], ["Ag", "4a", 0, 0, 0], ["Fe", "4e", 0, 0.673, 0.25], ["Cl", "4e", 0, 0.0892, 0.25], ["Cl", "8f", 0.1268, 0.2209, 0.6308], ["Cl", "8f", 0.1678, 0.4293, 0.9499]], "relaxed_in": "r²SCAN+U+rVV10 (U = 2.5 eV on Fe)", "starting_structure": "a calculated one from the Alexandria database"}, "values": {"filled_shells": {"Tl 6s": {"electrons_per_atom": 2.0, "centre_eV": -3.8, "lower_mark_eV": -5.4, "upper_mark_eV": -1.4}, "Tl 6p": {"electrons_per_atom": 0.7, "centre_eV": null, "lower_mark_eV": null, "upper_mark_eV": -2.0}, "Ag 4d": {"electrons_per_atom": 9.8, "centre_eV": -2.12, "lower_mark_eV": -3.7, "upper_mark_eV": -0.8}, "Fe 3d": {"electrons_per_atom": 5.9, "centre_eV": -6.68, "lower_mark_eV": -7.4, "upper_mark_eV": -2.8}, "Cl 3p": {"electrons_per_atom": 5.5, "centre_eV": -3.1, "lower_mark_eV": -4.8, "upper_mark_eV": -1.5}}, "shares_within_0.3_eV_of_the_valence_band_top_percent": {"Ag 4d": 46, "Cl 3p": 40, "Fe 3d": 4, "Tl 6p": 1, "the rest": 10}, "shares_within_0.3_eV_of_the_conduction_band_bottom_percent": {"Fe 3d": 78, "Cl 3p": 17, "Ag 4d": 1, "Tl 6p": 1, "the rest": 3}, "shares_of_the_highest_filled_state_percent": {"Ag 4d": 46, "Cl 3p": 41, "Fe 3d": 2, "the rest": 11}, "shares_of_the_lowest_empty_state_percent": {"Fe 3d": 80, "Cl 3p": 14, "Ag 4d": 2, "Tl 6p": 1, "the rest": 2}}, "ground_state": {"method": "r²SCAN+U+rVV10", "program": "our DFT code", "energy_above_hull_meV_per_atom": 33, "magnetic_order": "antiferromagnetic"}, "notes_on_the_results": {"notes": ["Part of Tl 6p lies far down, among the s bands, which pull its lower mark down to −15.6 eV, and can pull its centre too, which comes out at −6.11 eV, so neither is given as a value."]}, "run_times": {"this_property": ["Our DFT code, r²SCAN+U+rVV10 single point with density of states (32 atoms, 36 k-points, 240-point k-mesh for the density of states, spin-polarised): 13 min on 16 vCPUs (Intel Xeon)."]}}